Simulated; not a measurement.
{"series": "dissociative adsorption, as the site changes (reaction: SiHCl₃(g) → SiCl₃* + H*; crystal: 4H-SiC; face: (000-1) with bilayer steps; cover of the other sites: H)", "what_changes": "the site", "about": "These values are gathered from the members' own records, and the series may have further members that aren't given here. A pair of members is compared in the methods that have both. The methods disagree on it if two put it in opposite orders, each by more than any stated margin, and it's otherwise too close to tell if one is within that margin. Signs are counted likewise. A percentage is null where the mean size is within the margin. Agreement between methods doesn't show that they're right.", "quantities": [{"quantity": "the barrier from the lowest earlier minimum on the surface to the saddle, in eV", "methods_and_checks": ["Plane-wave PAW DFT on slabs in the DFT code, with no zero-point terms. A learned potential proposed the structures, r²SCAN+rVV10 converged them, and any other method is a single point on those. This sort of step missed our check against measurements. Against 3 measured activation energies of hydrides' and HCl's sticking on Si(001) and Ge(001), with zero-point terms added and the lowest of our mechanisms for each, r²SCAN+rVV10 was off by 0.33 eV on average (98% of their mean size), and too low in each. On the same structures the error was 0.26 eV (77%) in HSE06-D3(BJ), 0.21 eV (62%) in rev-vdW-DF2, 0.19 eV (57%) in RPBE. An apparent activation energy of sticking is only a rough measure of the saddle's energy from the gas. RPBE has no dispersion term, so can put a state that dispersion binds, as it does a large adsorbed molecule, far too high. The methods' agreement is therefore also counted without it."], "members": [{"member": "at an atom of a step's edge and a top atom bonded to it (bare Si and bare C)", "r²SCAN+rVV10": 0.25, "HSE06-D3(BJ)": 0.22, "rev-vdW-DF2": 0.22, "RPBE": 0.22, "ωB97M-V": 0.3}, {"member": "at an atom of a step's edge and the lower terrace's nearest (bare Si and bare C)", "note": "A path with no barrier was found."}, {"member": "at two neighbouring atoms of a step's edge (bare Si and bare Si)", "note": "Its own record lists a doubt. The program warned of one of its states in rev-vdW-DF2 and RPBE.", "r²SCAN+rVV10": 0.05, "HSE06-D3(BJ)": 0.02, "rev-vdW-DF2": -0.01, "RPBE": 0.11, "ωB97M-V": 0.14}], "agreement": {"margin": 0.03, "all methods but RPBE": {"on_each_member's_sign": {"agree": 1, "disagree": 0, "too_close_to_tell": 1}, "on_each_pair's_order": {"agree": 1, "disagree": 0}}, "all methods": {"on_each_member's_sign": {"agree": 1, "disagree": 0, "too_close_to_tell": 1}, "on_each_pair's_order": {"agree": 1, "disagree": 0}}, "HSE06-D3(BJ) against r²SCAN+rVV10": {"on_each_member's_sign": {"agree": 1, "disagree": 0, "too_close_to_tell": 1}, "on_each_pair's_order": {"agree": 1, "disagree": 0}, "mean_difference": -0.03, "mean_absolute_difference_as_percent_of_the_mean_size": 20.0, "mean_absolute_difference_in_changes_between_members_as_percent_of_their_mean_size": 0.0}, "rev-vdW-DF2 against r²SCAN+rVV10": {"on_each_member's_sign": {"agree": 1, "disagree": 0, "too_close_to_tell": 1}, "on_each_pair's_order": {"agree": 1, "disagree": 0}, "mean_difference": -0.045, "mean_absolute_difference_as_percent_of_the_mean_size": 30.0, "mean_absolute_difference_in_changes_between_members_as_percent_of_their_mean_size": 15.0}, "ωB97M-V against r²SCAN+rVV10": {"on_each_member's_sign": {"agree": 2, "disagree": 0}, "on_each_pair's_order": {"agree": 1, "disagree": 0}, "mean_difference": 0.07, "mean_absolute_difference_as_percent_of_the_mean_size": 46.7, "mean_absolute_difference_in_changes_between_members_as_percent_of_their_mean_size": 20.0}, "RPBE against r²SCAN+rVV10": {"on_each_member's_sign": {"agree": 2, "disagree": 0}, "on_each_pair's_order": {"agree": 1, "disagree": 0}, "mean_difference": 0.015, "mean_absolute_difference_as_percent_of_the_mean_size": 30.0, "mean_absolute_difference_in_changes_between_members_as_percent_of_their_mean_size": 45.0}}}, {"quantity": "the largest rise on the whole way from the reactants to the products, any desorption included, in eV", "methods_and_checks": ["Plane-wave PAW DFT on slabs in the DFT code, with no zero-point terms. A learned potential proposed the structures, r²SCAN+rVV10 converged them, and any other method is a single point on those. This sort of step missed our check against measurements. Against 3 measured activation energies of hydrides' and HCl's sticking on Si(001) and Ge(001), with zero-point terms added and the lowest of our mechanisms for each, r²SCAN+rVV10 was off by 0.33 eV on average (98% of their mean size), and too low in each. On the same structures the error was 0.26 eV (77%) in HSE06-D3(BJ), 0.21 eV (62%) in rev-vdW-DF2, 0.19 eV (57%) in RPBE. An apparent activation energy of sticking is only a rough measure of the saddle's energy from the gas. RPBE has no dispersion term, so can put a state that dispersion binds, as it does a large adsorbed molecule, far too high. The methods' agreement is therefore also counted without it."], "members": [{"member": "at an atom of a step's edge and a top atom bonded to it (bare Si and bare C)", "r²SCAN+rVV10": 0.25, "HSE06-D3(BJ)": 0.22, "rev-vdW-DF2": 0.22, "RPBE": 0.44, "ωB97M-V": 0.3}, {"member": "at an atom of a step's edge and the lower terrace's nearest (bare Si and bare C)", "note": "A path with no barrier was found. The rise from the adsorbed complex is unknown."}, {"member": "at two neighbouring atoms of a step's edge (bare Si and bare Si)", "note": "Its own record lists a doubt. The program warned of one of its states in rev-vdW-DF2 and RPBE.", "r²SCAN+rVV10": 0.05, "HSE06-D3(BJ)": 0.02, "rev-vdW-DF2": 0.0, "RPBE": 0.26, "ωB97M-V": 0.14}], "agreement": {"margin": 0.03, "all methods but RPBE": {"on_each_member's_sign": {"agree": 1, "disagree": 0, "too_close_to_tell": 1}, "on_each_pair's_order": {"agree": 1, "disagree": 0}}, "all methods": {"on_each_member's_sign": {"agree": 1, "disagree": 0, "too_close_to_tell": 1}, "on_each_pair's_order": {"agree": 1, "disagree": 0}}, "HSE06-D3(BJ) against r²SCAN+rVV10": {"on_each_member's_sign": {"agree": 1, "disagree": 0, "too_close_to_tell": 1}, "on_each_pair's_order": {"agree": 1, "disagree": 0}, "mean_difference": -0.03, "mean_absolute_difference_as_percent_of_the_mean_size": 20.0, "mean_absolute_difference_in_changes_between_members_as_percent_of_their_mean_size": 0.0}, "rev-vdW-DF2 against r²SCAN+rVV10": {"on_each_member's_sign": {"agree": 1, "disagree": 0, "too_close_to_tell": 1}, "on_each_pair's_order": {"agree": 1, "disagree": 0}, "mean_difference": -0.04, "mean_absolute_difference_as_percent_of_the_mean_size": 26.7, "mean_absolute_difference_in_changes_between_members_as_percent_of_their_mean_size": 10.0}, "ωB97M-V against r²SCAN+rVV10": {"on_each_member's_sign": {"agree": 2, "disagree": 0}, "on_each_pair's_order": {"agree": 1, "disagree": 0}, "mean_difference": 0.07, "mean_absolute_difference_as_percent_of_the_mean_size": 46.7, "mean_absolute_difference_in_changes_between_members_as_percent_of_their_mean_size": 20.0}, "RPBE against r²SCAN+rVV10": {"on_each_member's_sign": {"agree": 2, "disagree": 0}, "on_each_pair's_order": {"agree": 1, "disagree": 0}, "mean_difference": 0.2, "mean_absolute_difference_as_percent_of_the_mean_size": 133.3, "mean_absolute_difference_in_changes_between_members_as_percent_of_their_mean_size": 10.0}}}, {"quantity": "the saddle's energy from the gas, in eV", "methods_and_checks": ["Plane-wave PAW DFT on slabs in the DFT code, with no zero-point terms. A learned potential proposed the structures, r²SCAN+rVV10 converged them, and any other method is a single point on those. This sort of step missed our check against measurements. Against 3 measured activation energies of hydrides' and HCl's sticking on Si(001) and Ge(001), with zero-point terms added and the lowest of our mechanisms for each, r²SCAN+rVV10 was off by 0.33 eV on average (98% of their mean size), and too low in each. On the same structures the error was 0.26 eV (77%) in HSE06-D3(BJ), 0.21 eV (62%) in rev-vdW-DF2, 0.19 eV (57%) in RPBE. An apparent activation energy of sticking is only a rough measure of the saddle's energy from the gas. RPBE has no dispersion term, so can put a state that dispersion binds, as it does a large adsorbed molecule, far too high. The methods' agreement is therefore also counted without it."], "members": [{"member": "at an atom of a step's edge and a top atom bonded to it (bare Si and bare C)", "r²SCAN+rVV10": -0.25, "HSE06-D3(BJ)": -0.47, "rev-vdW-DF2": -0.25, "RPBE": 0.44, "ωB97M-V": -0.34}, {"member": "at an atom of a step's edge and the lower terrace's nearest (bare Si and bare C)", "note": "A path with no barrier was found."}, {"member": "at two neighbouring atoms of a step's edge (bare Si and bare Si)", "note": "Its own record lists a doubt. The program warned of one of its states in RPBE.", "r²SCAN+rVV10": -0.35, "HSE06-D3(BJ)": -0.58, "rev-vdW-DF2": -0.45, "RPBE": 0.26, "ωB97M-V": -0.32}], "agreement": {"margin": 0.03, "all methods but RPBE": {"on_each_member's_sign": {"agree": 2, "disagree": 0}, "on_each_pair's_order": {"agree": 0, "disagree": 0, "too_close_to_tell": 1}}, "all methods": {"on_each_member's_sign": {"agree": 0, "disagree": 2}, "on_each_pair's_order": {"agree": 0, "disagree": 0, "too_close_to_tell": 1}}, "HSE06-D3(BJ) against r²SCAN+rVV10": {"on_each_member's_sign": {"agree": 2, "disagree": 0}, "on_each_pair's_order": {"agree": 1, "disagree": 0}, "mean_difference": -0.225, "mean_absolute_difference_as_percent_of_the_mean_size": 75.0, "mean_absolute_difference_in_changes_between_members_as_percent_of_their_mean_size": 10.0}, "rev-vdW-DF2 against r²SCAN+rVV10": {"on_each_member's_sign": {"agree": 2, "disagree": 0}, "on_each_pair's_order": {"agree": 1, "disagree": 0}, "mean_difference": -0.05, "mean_absolute_difference_as_percent_of_the_mean_size": 16.7, "mean_absolute_difference_in_changes_between_members_as_percent_of_their_mean_size": 100.0}, "ωB97M-V against r²SCAN+rVV10": {"on_each_member's_sign": {"agree": 2, "disagree": 0}, "on_each_pair's_order": {"agree": 0, "disagree": 0, "too_close_to_tell": 1}, "mean_difference": -0.03, "mean_absolute_difference_as_percent_of_the_mean_size": 20.0, "mean_absolute_difference_in_changes_between_members_as_percent_of_their_mean_size": 120.0}, "RPBE against r²SCAN+rVV10": {"on_each_member's_sign": {"agree": 0, "disagree": 2}, "on_each_pair's_order": {"agree": 1, "disagree": 0}, "mean_difference": 0.65, "mean_absolute_difference_as_percent_of_the_mean_size": 216.7, "mean_absolute_difference_in_changes_between_members_as_percent_of_their_mean_size": 80.0}}}, {"quantity": "the adsorption energy, in eV", "methods_and_checks": ["Plane-wave PAW DFT on slabs in the DFT code, with no zero-point terms. A learned potential proposed the structures, r²SCAN+rVV10 converged them, and any other method is a single point on those. This sort of step missed our check against measurements. Against 3 measured activation energies of hydrides' and HCl's sticking on Si(001) and Ge(001), with zero-point terms added and the lowest of our mechanisms for each, r²SCAN+rVV10 was off by 0.33 eV on average (98% of their mean size), and too low in each. On the same structures the error was 0.26 eV (77%) in HSE06-D3(BJ), 0.21 eV (62%) in rev-vdW-DF2, 0.19 eV (57%) in RPBE. An apparent activation energy of sticking is only a rough measure of the saddle's energy from the gas. RPBE has no dispersion term, so can put a state that dispersion binds, as it does a large adsorbed molecule, far too high. The methods' agreement is therefore also counted without it."], "members": [{"member": "at an atom of a step's edge and a top atom bonded to it (bare Si and bare C)", "r²SCAN+rVV10": -0.5, "HSE06-D3(BJ)": -0.69, "rev-vdW-DF2": -0.47, "RPBE": 0.22, "ωB97M-V": -0.63}, {"member": "at an atom of a step's edge and the lower terrace's nearest (bare Si and bare C)", "note": "Its reaction energy is for the product in which SiCl₃ goes to the Si atom and H to the C atom, and its other values are for a path on which SiCl₃ goes to the C atom and H to the Si atom.", "r²SCAN+rVV10": -0.48, "HSE06-D3(BJ)": -0.71, "rev-vdW-DF2": -0.46, "RPBE": 0.21}, {"member": "at two neighbouring atoms of a step's edge (bare Si and bare Si)", "note": "Its own record lists a doubt. The program warned of one of its states in rev-vdW-DF2 and RPBE.", "r²SCAN+rVV10": -0.4, "HSE06-D3(BJ)": -0.6, "rev-vdW-DF2": -0.43, "RPBE": 0.15, "ωB97M-V": -0.46}], "agreement": {"margin": 0.03, "all methods but RPBE": {"on_each_member's_sign": {"agree": 3, "disagree": 0}, "on_each_pair's_order": {"agree": 1, "disagree": 0, "too_close_to_tell": 2}}, "all methods": {"on_each_member's_sign": {"agree": 0, "disagree": 3}, "on_each_pair's_order": {"agree": 0, "disagree": 2, "too_close_to_tell": 1}}, "HSE06-D3(BJ) against r²SCAN+rVV10": {"on_each_member's_sign": {"agree": 3, "disagree": 0}, "on_each_pair's_order": {"agree": 2, "disagree": 0, "too_close_to_tell": 1}, "mean_difference": -0.207, "mean_absolute_difference_as_percent_of_the_mean_size": 44.9, "mean_absolute_difference_in_changes_between_members_as_percent_of_their_mean_size": 40.0}, "rev-vdW-DF2 against r²SCAN+rVV10": {"on_each_member's_sign": {"agree": 3, "disagree": 0}, "on_each_pair's_order": {"agree": 1, "disagree": 0, "too_close_to_tell": 2}, "mean_difference": 0.00667, "mean_absolute_difference_as_percent_of_the_mean_size": 5.8, "mean_absolute_difference_in_changes_between_members_as_percent_of_their_mean_size": 60.0}, "ωB97M-V against r²SCAN+rVV10": {"on_each_member's_sign": {"agree": 2, "disagree": 0}, "on_each_pair's_order": {"agree": 1, "disagree": 0}, "mean_difference": -0.095, "mean_absolute_difference_as_percent_of_the_mean_size": 21.1, "mean_absolute_difference_in_changes_between_members_as_percent_of_their_mean_size": 70.0}, "RPBE against r²SCAN+rVV10": {"on_each_member's_sign": {"agree": 0, "disagree": 3}, "on_each_pair's_order": {"agree": 0, "disagree": 2, "too_close_to_tell": 1}, "mean_difference": 0.653, "mean_absolute_difference_as_percent_of_the_mean_size": 142.0, "mean_absolute_difference_in_changes_between_members_as_percent_of_their_mean_size": 170.0}}}, {"quantity": "the reaction energy, in eV", "methods_and_checks": ["Plane-wave PAW DFT on slabs in the DFT code, with no zero-point terms. A learned potential proposed the structures, r²SCAN+rVV10 converged them, and any other method is a single point on those. This sort of step missed our check against measurements. Against 3 measured activation energies of hydrides' and HCl's sticking on Si(001) and Ge(001), with zero-point terms added and the lowest of our mechanisms for each, r²SCAN+rVV10 was off by 0.33 eV on average (98% of their mean size), and too low in each. On the same structures the error was 0.26 eV (77%) in HSE06-D3(BJ), 0.21 eV (62%) in rev-vdW-DF2, 0.19 eV (57%) in RPBE. An apparent activation energy of sticking is only a rough measure of the saddle's energy from the gas. RPBE has no dispersion term, so can put a state that dispersion binds, as it does a large adsorbed molecule, far too high. The methods' agreement is therefore also counted without it."], "members": [{"member": "at an atom of a step's edge and a top atom bonded to it (bare Si and bare C)", "r²SCAN+rVV10": -3.21, "HSE06-D3(BJ)": -3.5, "rev-vdW-DF2": -3.05, "RPBE": -2.04, "ωB97M-V": -3.42}, {"member": "at an atom of a step's edge and the lower terrace's nearest (bare Si and bare C)", "note": "Its reaction energy is for the product in which SiCl₃ goes to the Si atom and H to the C atom, and its other values are for a path on which SiCl₃ goes to the C atom and H to the Si atom.", "r²SCAN+rVV10": -3.47, "HSE06-D3(BJ)": -3.99, "rev-vdW-DF2": -3.49, "RPBE": -2.52}, {"member": "at two neighbouring atoms of a step's edge (bare Si and bare Si)", "note": "Its own record lists a doubt. The program warned of one of its states in RPBE.", "r²SCAN+rVV10": -3.03, "HSE06-D3(BJ)": -3.49, "rev-vdW-DF2": -3.09, "RPBE": -2.06, "ωB97M-V": -3.54}], "agreement": {"margin": 0.03, "all methods but RPBE": {"on_each_member's_sign": {"agree": 3, "disagree": 0}, "on_each_pair's_order": {"agree": 2, "disagree": 1}}, "all methods": {"on_each_member's_sign": {"agree": 3, "disagree": 0}, "on_each_pair's_order": {"agree": 2, "disagree": 1}}, "HSE06-D3(BJ) against r²SCAN+rVV10": {"on_each_member's_sign": {"agree": 3, "disagree": 0}, "on_each_pair's_order": {"agree": 2, "disagree": 0, "too_close_to_tell": 1}, "mean_difference": -0.423, "mean_absolute_difference_as_percent_of_the_mean_size": 13.1, "mean_absolute_difference_in_changes_between_members_as_percent_of_their_mean_size": 52.3}, "rev-vdW-DF2 against r²SCAN+rVV10": {"on_each_member's_sign": {"agree": 3, "disagree": 0}, "on_each_pair's_order": {"agree": 2, "disagree": 1}, "mean_difference": 0.0267, "mean_absolute_difference_as_percent_of_the_mean_size": 2.5, "mean_absolute_difference_in_changes_between_members_as_percent_of_their_mean_size": 50.0}, "ωB97M-V against r²SCAN+rVV10": {"on_each_member's_sign": {"agree": 2, "disagree": 0}, "on_each_pair's_order": {"agree": 0, "disagree": 1}, "mean_difference": -0.36, "mean_absolute_difference_as_percent_of_the_mean_size": 11.5, "mean_absolute_difference_in_changes_between_members_as_percent_of_their_mean_size": 166.7}, "RPBE against r²SCAN+rVV10": {"on_each_member's_sign": {"agree": 3, "disagree": 0}, "on_each_pair's_order": {"agree": 2, "disagree": 0, "too_close_to_tell": 1}, "mean_difference": 1.03, "mean_absolute_difference_as_percent_of_the_mean_size": 31.8, "mean_absolute_difference_in_changes_between_members_as_percent_of_their_mean_size": 50.0}}}]}